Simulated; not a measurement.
{"formula": "Cr0.5Ru0.5O2", "space_group": "P4_2/mnm", "property": "random alloy", "of": {"alloy": "Cr1-xRuxO2", "x": 0.5}, "method": {"name": "r²SCAN+U (U = 1 eV on Cr) on a special quasirandom cell of 60 atoms, at 0 K and without the entropy of mixing", "program": "Our DFT code, and icet 4.0 for the arrangement", "known_error": "We have no test on such alloys, and in our tests on eight alloys of two metals, the mixing energy missed the measured or fitted one by 17 meV per atom on average, and by 48 in Cu–Au."}, "notes": ["r²SCAN+U can choose the wrong magnetic order for an end member, or give one to a crystal that really has none.", "Spin–orbit coupling is left out, though it is strong on Ru, and can change or remove the moments, and with them the order and any gap.", "The distances are means over each shared site's 6 nearest atoms.", "The formation energy is relative to Cr's fitted energy, hcp Ru and O₂'s fitted energy."], "caution": "Some of these results are doubtful; see the notes after them.", "values": {"mixing_energy_meV_per_atom": -6.2, "interaction_parameter_eV_per_shared_site": -0.074, "formation_energy_eV_per_atom": -1.691, "net_spin_moment_μB_per_atom": 0.27, "mean_sizes_of_spin_moments_in_atomic_spheres_μB": {"Cr": 2.13, "Ru": 0.97, "O": 0.1}, "density_g_per_cm3": 5.93, "volume_Å3_per_atom": 10.13, "volume_above_vegards_law_percent": 1.6, "mean_nearest_neighbour_distances_Å": {"Cr–O": 1.94, "Ru–O": 1.95}}, "structure": {"cell": {"a": 4.506, "c": 2.995}, "sites": [[{"Cr": 0.5, "Ru": 0.5}, "2a", 0, 0, 0], ["O", "4f", 0.3036, 0.3036, 0]], "relaxed_in": "r²SCAN+U", "starting_structure": "one between the relaxed CrO2 and RuO2, both begun in the structure of CrO2, which is a measured one from the Crystallography Open Database"}, "ground_state": {"method": "r²SCAN+U", "program": "our DFT code", "energy_above_hull_meV_per_atom": 11}, "repeats": [{"of": "a random alloy's supercell", "report": ["It gave no result. Starting VASP from the orbitals of an alloy's cell hasn't been set up."]}], "notes_on_the_results": {"notes": ["Those differ slightly, which adds to the error of any difference between the runs, and can by itself fail a check.", "Among measured and predicted phases the hull is of Cr2RuO6 (P4_2/mnm) and CrRu3O8 (Immm), and lies 17 meV per atom below the end members in this structure, from which the mixing energy is taken.", "The mixing energy takes the end members on the cell's own k-points, and would be −6.2 meV per atom with them on their usual meshes. In our tests on small cells of metals, the k-points left errors of up to 4 meV per atom in the mixing energy.", "The cell's spins were started in the ferromagnetic order that was found for CrO2, with its ions' orbitals filled as in the end members. Another cell, which was started in RuO2's order, gave a mixing energy of 1.2 meV per atom, at x = 0.5. No other start was tried, so a lower state may exist, and a real alloy's spins may be disordered. The mixing energy is taken from each end member's own lowest state, which for RuO2 is antiferromagnetic.", "Of its spins, 6 of the 10 on Ru and 2 of the 2 on O ended against the net moment, and 6 of the 10 on Ru had turned over.", "The cell comes out as a metal with its U, which suits insulators: a U favours moments, and an order of charges or orbitals that would open a gap can be missed.", "The structure is the supercell's average, in CrO2's symmetry, and the atoms lie up to 0.08 Å from its sites. A learned potential took the relaxation's first steps, and DFT finished it.", "Another structure of this formula, one built by analogy with a form of FeRuO₄, in space group P2_1/c, lies 7 meV per atom below the crystal. That structure has a formation energy of −1.698 eV per atom and 10.3 Å³ per atom, and is listed with 12 atoms in its primitive cell. On its own mesh of k-points, that structure's gap is zero in r²SCAN+U (a full calculation may find another magnetic order, and a gap that differs by about 1 eV)."]}, "run_times": {"this_property": ["Our DFT code, r²SCAN+U single point, 30 runs: from 4 s (6 atoms, 144 k-points, spin-polarised) to 29 s (24 atoms, 128 k-points, spin-polarised, light settings) on 4 vCPUs, summing to 5.6 min.", "Our DFT code, r²SCAN+U single point, 3 runs (spin-polarised): from 8 s (12 atoms, 256 k-points, light settings) to 23 s (24 atoms, 384 k-points) on 16 vCPUs (AMD EPYC), summing to 43 s.", "Our DFT code, r²SCAN+U single point (12 atoms, 780 k-points, spin-polarised): 4 s on one H100 GPU.", "Our DFT code, r²SCAN+U search for the lowest filling of the orbitals, 2 runs (6 atoms, 54 k-points, spin-polarised, light settings): 3 to 4 s each on 4 vCPUs (Intel Xeon).", "Our DFT code, r²SCAN+U relaxation, 2 runs (spin-polarised, 6 steps): 7 s (6 atoms, 648 k-points) and 48 s (12 atoms, 360 k-points) on 4 vCPUs.", "Our DFT code, r²SCAN+U relaxation, 3 runs (spin-polarised): from 18 s (12 atoms, 350 k-points, 8 steps) to 23 s (24 atoms, 100 k-points, 6 steps) on 16 vCPUs (AMD EPYC), summing to 62 s.", "Our DFT code, r²SCAN+U single point with band energies, 2 runs (6 atoms, 1,536 k-points, spin-polarised): 8 s (bands at 8 k-points) and 25 s (bands at 344 k-points) on 4 vCPUs (Intel Xeon 6975P-C).", "The learned potential PET-MAD, first guess at the structure, which DFT may not use (6 atoms): 15 s on 4 vCPUs (AMD EPYC).", "Our DFT code, r²SCAN single point, 11 runs: from 4 s (6 atoms, 432 k-points, light settings) to 33 s (6 atoms, 1,408 k-points, spin-polarised) on 4 vCPUs, summing to 2.0 min.", "Our DFT code, r²SCAN single point, 3 runs (spin-polarised): from 3 s (12 atoms, 216 k-points, light settings) to 41 s (6 atoms, 1,680 k-points) on 16 vCPUs, summing to 73 s.", "Our DFT code, r²SCAN relaxation, 2 runs (6 atoms, 588 k-points): 10 s (5 steps) and 16 s (6 steps) on 4 vCPUs (Intel Xeon).", "Our DFT code, r²SCAN relaxation, 2 runs (6 atoms, 5 steps): 4 s (1,408 k-points) and 11 s (588 k-points, spin-polarised) on 16 vCPUs (AMD EPYC).", "Our DFT code, r²SCAN single point with band energies (6 atoms, 1,408 k-points, bands at 527 k-points, spin-polarised): 13 s on 16 vCPUs (AMD EPYC).", "The learned potential PET-OMat, relaxations of the shaken end members, with the choice of their supercell (60 atoms): 24 s on 4 vCPUs (AMD EPYC).", "icet and the learned potential PET-OMat, search for a special quasirandom structure, and its relaxation to start DFT from (60 atoms): 27 s on 4 vCPUs (AMD EPYC).", "Our DFT code, r²SCAN+U relaxation, with its SCF unconverged (60 atoms, 80 k-points, spin-polarised): 28 min on 16 vCPUs (AMD EPYC).", "Our DFT code, r²SCAN+U relaxation (60 atoms, 80 k-points, spin-polarised, 7 steps): 93 min on 32 vCPUs (AMD EPYC).", "Our DFT code, r²SCAN+U single point, 4 runs (spin-polarised): from 35 s (6 atoms, 1,680 k-points) to 8.0 min (60 atoms, 168 k-points) on 16 vCPUs, summing to 17 min.", "Our DFT code, r²SCAN+U relaxation, 2 runs (60 atoms, spin-polarised): 7.6 min (80 k-points, 7 steps) and 17 min (168 k-points, 8 steps) on 16 vCPUs (AMD EPYC).", "Our DFT code, r²SCAN+U relaxation, unconverged (60 atoms, 80 k-points, spin-polarised, 6 steps): 16 min on 16 vCPUs (AMD EPYC).", "Together these used 74 vCPU-hours and 4 s of an H100.", "Its runs, timed or not, include those on its pure end members."]}}